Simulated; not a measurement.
{"formula": "K4CeAc3O8", "space_group": "R-3m", "property": "effective masses", "method": {"name": "r²SCAN+U without spin–orbit coupling or phonons, as the bare bands' conductivity masses, averaged over each edge's carriers at 300 K", "program": "The DFT code and BoltzTraP2 26.3.1"}, "notes": ["A carrier's mass is the harmonic mean over directions.", "The distance to the next band is the least at one k-point, among the states within 0.1 eV of the edge.", "A density-of-states mass is that of one band with both spins which would hold as many carriers.", "Spin–orbit coupling on its heavy atoms can change the masses markedly.", "The moments are held in their order, which a real crystal may have lost at 300 K. Another order, even of nearly the same energy, can halve or double a heavy mass.", "Values are capped at 50 mₑ. A heavier mass is only rough, and the interpolation's noise can make it far too light.", "The calculated cell is nearly 4 copies of a smaller one. That folds the bands, so the next band can be the same one, brought from another wavevector.", "These masses can depend strongly on the U, and with the same U two codes differed by a quarter in one of our tests. Real carriers in such a crystal may hop as small polarons, which are left out.", "The remaining notes are on the crystal's structure and ground state.", "In our tests on UO₂, CeO₂ and CeF₃, the gap in r²SCAN+U was about 1 to 3 eV too narrow (against the measured gaps in Chen and Kaltsoyannis, J. Phys. Chem. C 126, 11426, 2022; Lukens et al., Chemical Science, 2023; and Itoh et al., Journal of Luminescence, 2009).", "r²SCAN+U can choose the wrong magnetic order, or give one to a crystal that really has none."], "caution": "Some of these results are doubtful; see the notes after them.", "values": {"electron_mass_mₑ": 0.45, "electron_masses_by_direction_mₑ": {"in the ab plane": 0.45, "along c": 0.47}, "electron_density_of_states_mass_mₑ": 0.38, "effective_density_of_conduction_states_at_300_K_per_cm3": 5.9e+18, "distance_to_the_next_conduction_band_of_its_spin_eV": 0.13, "distance_to_the_conduction_bottom_of_the_other_spin_eV": 0.01, "hole_mass_mₑ": "over 50", "hole_masses_by_direction_mₑ": {"in the ab plane": "over 50", "along c": "over 50"}, "hole_density_of_states_mass_mₑ": 16, "effective_density_of_valence_states_at_300_K_per_cm3": 1.6e+21, "distance_to_the_next_valence_band_of_its_spin_eV": 2.5, "distance_to_the_valence_top_of_the_other_spin_eV": 2.5}, "structure": {"cell": {"a": 7.613, "c": 18.759}, "sites": [["K", "3a", 0, 0, 0], ["K", "9e", 0.5, 0, 0], ["Ce", "3b", 0, 0, 0.5], ["Ac", "9d", 0.5, 0, 0.5], ["O", "6c", 0, 0, 0.2328], ["O", "18h", 0.1619, 0.8381, 0.5651]], "relaxed_in": "r²SCAN+U (U = 1 eV on Ce)", "starting_structure": "a calculated one from the Alexandria database"}, "ground_state": {"method": "r²SCAN+U", "program": "dft", "energy_above_hull_meV_per_atom": 7, "magnetic_order": "ferromagnetic", "kind_of_order_is_decided_in_this_method": false}, "notes_on_the_results": {"notes": ["Holes: 400 mₑ in the ab plane and 330 along c, with a harmonic mean of 370. Their density-of-states mass, that of one band with both spins which would hold as many carriers as all their valleys do, is 16.2 mₑ. At the edge's own wavevector, the next band of its spin lies 2.50 eV lower. Among the states within 0.1 eV of the edge, that vertical distance is no smaller. The other spin's edge lies about 2.50 eV lower.", "The gap of these bands, 1.33 eV, is well under HSE06's, 2.67, so their edges may be other states than the real ones, or have other shapes.", "The conduction band may be cerium's 4f, which r²SCAN misplaces.", "The remaining notes are on the crystal's structure and ground state.", "The magnetic order is undecided, since the lowest states are too close to rank with confidence. The spins lie 7.6 Å or more apart and hardly couple, so they would be paramagnetic at all but the lowest temperatures."], "on_the_method": {"known_error": "We have no test on magnets or on bands as narrow as its holes', whose masses depend strongly on the functional and the U, and whose real carriers often hop as small polarons."}}, "run_times": {"this_property": ["r²SCAN+U single point with band energies, 5 runs (16 atoms, 128 k-points, spin-polarised): from 13 s (bands at 32 k-points) to 4.0 min (bands at 320 k-points) on 16 vCPUs, summing to 5.8 min.", "BoltzTraP2, band interpolation and Boltzmann transport (16 atoms, 9 bands, 118 irreducible k-points): 4 s on 4 vCPUs (AMD EPYC).", "Together these used 94 vCPU-minutes."]}}